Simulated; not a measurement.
{"reaction": "Sn(NEtMe)4 + HF → SnF(NEtMe)3 + HNEtMe", "what": "Exchange of NEtMe in tetrakis(ethylmethylamido)tin with HF, in the gas", "ligands": {"NEtMe": "ethylmethylamido"}, "about": "Each species is calculated as one uncharged molecule in vacuum, in its lowest form found, whatever its form in a real solid, liquid or vapour. Molecules are chosen to fill series, and some have never been made.", "series": ["Exchange of NEtMe in M(NEtMe)4 with HF, in the gas", "Exchange of X in SnX4 with HF, in the gas", "Exchange of NEtMe in Sn(NEtMe)4 with a co-reactant, in the gas"], "method": {"program": "The DFT code, in Gaussian basis sets, with all electrons and scalar relativity (X2C).", "structures": "Shapes, conformers and spins were searched with the learned potential OrbMol-v2. The lowest few of each spin were then relaxed in PBE0-D3(BJ), which also gave the harmonic vibrations. That used x2c-TZVPPall on C and H, and the energies' basis on other atoms.", "energies": "Single points on those structures, each with a search for lower electronic states, in x2c-TZVPPall (quadruple zeta from K on) with added diffuse functions, and with no counterpoise correction. Open shells are unrestricted, and so is a singlet where that lowers it. Each species has the spin that is lowest in ωB97M-V, which is the main method. ωB97M(2) is a double hybrid.", "thermal_terms": "An ideal gas at 1 bar, of rigid rotors with PBE0-D3(BJ)'s unscaled harmonic vibrations. The entropy of modes under about 100 cm⁻¹ is damped by Grimme's formula. Only one conformer counts, so entropies and free energies of floppy molecules are rough. All the methods share these terms, and the spin–orbit shift.", "charges_and_bond_orders": "Intrinsic charges and spin populations come from the DFT code's own form of intrinsic atomic orbitals, and bond orders are Wiberg–Mayer indices in similar orbitals.", "spin_orbit_coupling": "Its shift is that of self-consistent two-component PBE0, in a triple-zeta basis with spin–orbit core potentials on heavy atoms. A light degenerate radical has its first-order lowering instead, and a free F, Cl or Br atom has its hydride's shift plus that lowering (an atom's from the DFT code's built-in PBE atom)."}, "check_against_measurements": "This reaction counts as unchecked, as the check had too few cases like it. On 30 measured exchange enthalpies (nearly all the mean, per ligand, of replacing all of a centre's halides, methyls or hydrides with HF or water), ωB97M-V is off by a mean of 5 kJ/mol (11%), and passes the marks that were set beforehand.", "check_of_the_search": "Of 139 random reactions that were searched again, with 2.5 times the effort and other random starts, 0 of 263 species and 2 of 32 saddles came out over 4 kJ/mol lower. The largest fall in a barrier was 41 kJ/mol (13%). The reaction enthalpies moved by a mean of 0.1 kJ/mol (0.04%). That leaves out 1 whose repeat hadn't ended.", "products_less_reactants": {"enthalpy_at_298_K_kJ_per_mol": {"ωB97M-V": -72.7, "PBE0-D3(BJ)": -71.5, "r²SCAN-D4": -83.4, "ωB97M(2)": -72.2}, "agreement": "The 4 values agree on its sign. They span 12 kJ/mol, or 16% of ωB97M-V's.", "its_parts_kJ_per_mol": {"ωB97M-V electronic energy": -78.3, "spin–orbit shift": 0.1, "PBE0-D3(BJ) zero-point energy": 10.2, "heating to 298 K": -4.6}, "PBE0-D3(BJ)_entropy_at_298_K_J_per_mol_K": 47, "ωB97M-V_Gibbs_energy_at_1_bar_kJ_per_mol": {"298 K": -87, "500 K": -97, "700 K": -107}, "D3(BJ)_dispersion's_part_of_PBE0's_value_kJ_per_mol": 23.7}, "barrier": {"path": "One step, in the reactant's spin, in which one molecule of the co-reactant binds to the centre, and passes a hydrogen to the leaving ligand's donor atom. No other mechanism was searched, and one may be faster. Any complex of the two reactants isn't calculated here. Where a Lewis acid meets a base such as NH3 or H2O, the barrier from their complex can be higher by 100 kJ/mol or more.", "search": "It's the lowest found in 48 tries with the learned potential OrbMol-v2, refined in PBE0-D3(BJ). Only the potential's own saddle, which lies close by, was followed downhill to both sides.", "check_against_measurements": "This kind of step is unchecked, as the check had no such case. A check on 9 measured activation energies (of β-hydride elimination from alkyls of B, Al and Ga, and of the decay of SiH4, Si2H6 and GeH4) missed its marks, as only 5 gave a saddle in PBE0. With ωB97M-V added for such saddles, 9 of the same cases give one, and ωB97M-V is off by a mean of 10 kJ/mol (6.3%), and most on Si2H6, whose saddle lies under its products. Its changes between like molecules are 83% off, and too few are clear for a verdict.", "notes": ["The saddle lies below the separate reactants, which first bind to each other."], "from_the_separate_reactants_to_the_saddle_without_tunnelling": {"enthalpy_at_298_K_kJ_per_mol": {"ωB97M-V": -54.8, "PBE0-D3(BJ)": -59.2, "r²SCAN-D4": -69.5, "ωB97M(2)": -53.7}, "agreement": "The 4 values agree on its sign. They span 16 kJ/mol, or 29% of ωB97M-V's.", "its_parts_kJ_per_mol": {"ωB97M-V electronic energy": -55.1, "spin–orbit shift": 0.0, "PBE0-D3(BJ) zero-point energy": 7.6, "heating to 298 K": -7.3}, "PBE0-D3(BJ)_entropy_at_298_K_J_per_mol_K": -168, "ωB97M-V_Gibbs_energy_at_1_bar_kJ_per_mol": {"298 K": -5, "500 K": 29, "700 K": 63}, "D3(BJ)_dispersion's_part_of_PBE0's_value_kJ_per_mol": -11.2}, "saddle_in_PBE0-D3(BJ)": {"imaginary_wavenumber_cm⁻¹": 206, "breaking": [{"bond": "F–H", "length_Å": 1.155, "order": 0.37}, {"bond": "Sn–N", "length_Å": 2.137, "order": 0.58}], "forming": [{"bond": "N–H", "length_Å": 1.246, "order": 0.46}, {"bond": "Sn–F", "length_Å": 2.771, "order": 0.07}], "moving_hydrogen's_intrinsic_charge_e": 0.37, "centre's_intrinsic_charge_e": 1.47, "atoms_Å": "Sn 0.000 0.000 0.000; C -1.654 2.153 -2.416; C -0.297 2.348 -1.756; N 0.493 1.143 -1.582; C 1.064 0.632 -2.808; H -1.562 1.682 -3.395; H -2.296 1.520 -1.798; H -2.160 3.112 -2.552; H -0.441 2.820 -0.780; H 0.301 3.053 -2.349; H 1.626 -0.280 -2.616; H 0.316 0.400 -3.577; H 1.745 1.382 -3.231; C 0.003 2.681 3.369; C 0.188 2.343 1.897; N -0.672 1.278 1.431; C -2.076 1.622 1.425; H 0.172 1.802 3.994; H -1.002 3.053 3.573; H 0.708 3.459 3.669; H 0.036 3.266 1.309; H 1.229 2.053 1.734; H -2.468 1.739 2.442; H -2.656 0.832 0.945; H -2.278 2.562 0.887; C -1.588 -1.830 -2.327; C -1.640 -2.399 -0.929; N -1.449 -1.398 0.102; C -1.744 -1.909 1.423; H -0.587 -1.469 -2.561; H -2.304 -1.014 -2.446; H -1.828 -2.605 -3.057; H -2.629 -2.845 -0.756; H -0.905 -3.211 -0.842; H -1.564 -1.147 2.183; H -1.154 -2.802 1.685; H -2.802 -2.195 1.484; C 1.615 -0.834 3.187; C 1.895 -1.560 1.887; N 1.890 -0.719 0.689; C 3.024 0.192 0.603; H 1.620 -1.541 4.019; H 0.639 -0.346 3.155; H 2.368 -0.073 3.399; H 1.152 -2.346 1.732; H 2.869 -2.062 1.938; H 3.956 -0.381 0.572; H 3.076 0.881 1.449; H 2.948 0.782 -0.311; F 1.450 -2.004 -1.248; H 1.846 -1.469 -0.304"}}, "rates": {"method": "Transition-state theory for this one path, with no tunnelling or recrossing, for a free precursor molecule in 100 Pa of the co-reactant. It's capped where the step or its reverse would outrun the collisions of hard spheres 5 Å across. Where the two bind by over about 90 kJ/mol, most of the precursor can be held as their complex, and reacts more slowly than this. It's the forward rate alone, in the high-pressure limit, so a small molecule at a reactor's pressure can be far slower, and a surface far faster. The rates aren't checked against measurements, and an error of 10 kJ/mol changes one 8-fold at 300 °C. The methods share their entropies, whose error can be tenfold too, and isn't in the spread.", "200 °C": "In every method it's at the cap that the reactants' meeting sets, 10^6.9 per s, so the energies don't limit it.", "300 °C": {"log10_of_the_rate_per_s": {"ωB97M-V": 6.3, "PBE0-D3(BJ)": 6.7, "r²SCAN-D4": 6.9, "ωB97M(2)": 6.2}, "spread_across_methods_in_powers_of_ten": 0.7, "at the cap that the reactants' meeting sets": ["r²SCAN-D4"], "in_ωB97M-V": {"set_by": "the saddle", "ΔH_kJ_per_mol": -57, "log10_of_the_prefactor_of_exp(−ΔH/RT)_per_s": 1.1}}, "400 °C": {"log10_of_the_rate_per_s": {"ωB97M-V": 5.6, "PBE0-D3(BJ)": 6.0, "r²SCAN-D4": 6.8, "ωB97M(2)": 5.6}, "spread_across_methods_in_powers_of_ten": 1.2, "in_ωB97M-V": {"set_by": "the saddle", "ΔH_kJ_per_mol": -57, "log10_of_the_prefactor_of_exp(−ΔH/RT)_per_s": 1.2}}}, "species": [{"species": "Sn(NEtMe)4", "name": "tetrakis(ethylmethylamido)tin", "formula": "C12H32N4Sn", "spin": "singlet", "starts_relaxed": {"by the learned potential": 48, "by DFT, until clearly higher": 2}, "in_PBE0-D3(BJ)": {"bonds_to_the_centre": [{"ligand": "NEtMe", "count": 3, "distances_Å": {"Sn–N": 2.018}, "bond_order": 0.78, "relaxed_force_constant_N_per_m": 256, "ligand's_intrinsic_charge_e": -0.38}, {"ligand": "NEtMe", "count": 1, "distances_Å": {"Sn–N": 2.042}, "bond_order": 0.75, "relaxed_force_constant_N_per_m": 233, "ligand's_intrinsic_charge_e": -0.36}], "angles_degrees": {"N–Sn–N": [105, 106, 110, 111, 112, 113]}, "centre's_charge_e": {"intrinsic": 1.46, "Bader": 2.18}, "dipole_moment_D": 0.57, "highest_filled_level_eV": -5.69, "orbital_gap_eV": 5.45, "zero_point_energy_kJ_per_mol": 1156.3, "entropy_at_298_K_J_per_mol_K": 709, "strongest_harmonic_infrared_bands_[cm⁻¹,km/mol]": [[1027, 174], [1248, 113], [2947, 359], [2956, 237], [3119, 110]], "atoms_Å": "Sn 0.000 0.000 0.000; C 0.684 3.050 -2.787; C -0.278 1.995 -2.262; N 0.382 0.789 -1.817; C 0.802 -0.088 -2.881; H 1.388 3.345 -2.006; H 1.262 2.679 -3.636; H 0.142 3.938 -3.118; H -1.015 1.757 -3.048; H -0.850 2.413 -1.429; H 1.222 -1.015 -2.481; H -0.028 -0.366 -3.549; H 1.583 0.365 -3.505; C -3.340 1.903 1.763; C -2.109 1.021 1.899; N -1.036 1.402 1.007; C -0.315 2.582 1.422; H -3.730 1.859 0.744; H -3.115 2.947 1.991; H -4.125 1.578 2.450; H -1.766 1.042 2.947; H -2.387 -0.016 1.693; H -0.957 3.470 1.408; H 0.522 2.782 0.749; H 0.100 2.491 2.439; C -3.000 -0.656 -1.236; C -2.082 -1.856 -1.138; N -1.079 -1.731 -0.100; C -0.332 -2.959 0.060; H -2.450 0.261 -1.468; H -3.539 -0.499 -0.301; H -3.731 -0.803 -2.032; H -2.686 -2.746 -0.913; H -1.625 -2.048 -2.125; H 0.451 -2.847 0.811; H 0.148 -3.303 -0.871; H -0.997 -3.765 0.395; C 0.793 -0.863 3.005; C 1.991 -0.991 2.090; N 1.820 -0.306 0.835; C 2.987 -0.369 -0.008; H 0.977 -1.375 3.951; H -0.105 -1.312 2.567; H 0.577 0.185 3.221; H 2.223 -2.061 1.940; H 2.872 -0.570 2.597; H 3.259 -1.398 -0.296; H 3.855 0.058 0.511; H 2.831 0.211 -0.918"}}, {"species": "HF", "name": "hydrogen fluoride", "formula": "HF", "smiles": "F", "spin": "singlet"}, {"species": "SnF(NEtMe)3", "name": "tris(ethylmethylamido)fluorotin", "formula": "C9H24FN3Sn", "spin": "singlet", "starts_relaxed": {"by the learned potential": 52, "by DFT, until clearly higher": 2}, "in_PBE0-D3(BJ)": {"bonds_to_the_centre": [{"ligand": "F", "count": 1, "distances_Å": {"Sn–F": 1.948}, "bond_order": 0.54, "relaxed_force_constant_N_per_m": 310, "ligand's_intrinsic_charge_e": -0.62}, {"ligand": "NEtMe", "count": 3, "distances_Å": {"Sn–N": 2.007}, "bond_order": 0.83, "relaxed_force_constant_N_per_m": 272, "ligand's_intrinsic_charge_e": -0.33}], "angles_degrees": {"F–Sn–N": [102, 109], "N–Sn–N": [108, 111, 117]}, "centre's_charge_e": {"intrinsic": 1.61, "Bader": 2.27}, "dipole_moment_D": 2.07, "highest_filled_level_eV": -6.19, "orbital_gap_eV": 5.88, "zero_point_energy_kJ_per_mol": 873.4, "entropy_at_298_K_J_per_mol_K": 621, "strongest_harmonic_infrared_bands_[cm⁻¹,km/mol]": [[1067, 101], [1261, 90], [2937, 84], [2963, 308], [2996, 208]], "atoms_Å": "Sn 0.000 0.000 0.000; F -1.094 -0.508 1.529; C 2.561 0.616 2.484; C 2.526 1.155 1.062; N 1.211 1.502 0.553; C 0.607 2.643 1.209; H 3.587 0.393 2.785; H 2.153 1.331 3.200; H 1.980 -0.306 2.561; H 2.969 0.413 0.394; H 3.156 2.053 0.993; H -0.335 2.907 0.725; H 0.394 2.490 2.274; H 1.272 3.511 1.123; C -2.435 -1.475 -1.442; C -2.469 0.011 -1.730; N -1.205 0.661 -1.467; C -1.183 2.054 -1.838; H -3.384 -1.938 -1.715; H -2.277 -1.672 -0.377; H -1.643 -1.965 -2.013; H -2.713 0.167 -2.791; H -3.286 0.476 -1.156; H -0.199 2.487 -1.650; H -1.391 2.160 -2.910; H -1.931 2.658 -1.302; C 2.014 -0.730 -2.424; C 1.502 -1.959 -1.706; N 1.051 -1.679 -0.360; C 0.658 -2.873 0.356; H 1.216 0.005 -2.575; H 2.822 -0.256 -1.865; H 2.394 -0.994 -3.412; H 0.710 -2.434 -2.310; H 2.310 -2.701 -1.637; H -0.134 -3.441 -0.157; H 1.522 -3.541 0.463; H 0.296 -2.627 1.354"}}, {"species": "HNEtMe", "name": "ethylmethylamine", "formula": "C3H9N", "smiles": "CCNC", "spin": "singlet"}], "run_times": ["search over shapes, conformers and spins, with the learned potential OrbMol-v2, 4 runs (2 to 49 atoms): 10 to 883 s each on 4 vCPUs (AMD EPYC).", "PBE0-D3(BJ) relaxations and vibrations, in the DFT code (49 atoms): 687 s on 32 vCPUs (AMD EPYC).", "single points in four functionals, with PBE0's charges and bond orders, in the DFT code, 2 runs (49 to 51 atoms): 277 to 312 s each on 32 vCPUs (AMD EPYC).", "PBE0-D3(BJ) relaxations and vibrations, in the DFT code, 2 runs (2 to 13 atoms): 4 to 25 s each on 4 vCPUs (AMD EPYC).", "single points in four functionals, with PBE0's charges and bond orders, in the DFT code, 2 runs (2 to 13 atoms): 9 to 39 s each on 4 vCPUs (AMD EPYC).", "PBE0-D3(BJ) relaxations and vibrations, in the DFT code (38 atoms): 759 s on 16 vCPUs (AMD EPYC).", "single points in four functionals, with PBE0's charges and bond orders, in the DFT code (38 atoms): 330 s on 16 vCPUs (AMD EPYC).", "PBE0 single points without and with spin–orbit coupling, in the DFT code, 3 runs (38 to 51 atoms): 36 to 61 s each on 16 vCPUs (AMD EPYC).", "PBE0 single points without and with spin–orbit coupling, in the DFT code, 2 runs (2 to 13 atoms): 3 to 6 s each on 4 vCPUs (AMD EPYC).", "search for the saddle point, with the learned potential OrbMol-v2 (51 atoms): 4,302 s on 4 vCPUs (AMD EPYC).", "PBE0-D3(BJ) saddle search and vibrations, in the DFT code (51 atoms): 451 s on 32 vCPUs (AMD EPYC)."]}